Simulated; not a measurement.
{"formula": "Mg2TiZn6", "space_group": "P6/mmm", "property": "electric field gradients and quadrupole couplings", "method": {"name": "r²SCAN", "program": "dft", "known_error": "In our tests on 74 crystals, none a known magnet or with a U, 83 quadrupole couplings lay typically 10% from the measured ones, but small ones can be far off, and in four salts with nearly degenerate d orbitals Fe's Mössbauer splittings were mostly 1.6 to 3 times too large."}, "notes": ["The gradients are for atoms at rest. Vzz is the tensor's principal value of largest size. A coupling is the size of eQVzz/h, for the isotope's tabulated quadrupole moment Q (Stone, IAEA, INDC(NDS)-0833, 2021).", "The gradients are those of the magnetic state, whose order, uneven filling of the orbitals or slight distortion can give a site a gradient or an asymmetry that the structure's symmetry forbids. Where it makes a site's atoms differ, the largest is given. An NQR line leaves out the hyperfine field of that order, which would split it.", "The remaining notes are on the crystal's structure and ground state.", "r²SCAN can give a metal moments that are too large, or that the real one lacks, and can choose the wrong order."], "caution": "Some of these results are doubtful; see the notes after them.", "structure": {"cell": {"a": 7.51, "c": 2.917}, "sites": [["Mg", "2c", "1/3", "2/3", 0], ["Ti", "1a", 0, 0, 0], ["Zn", "6k", 0.3304, 0, 0.5]], "relaxed_in": "r²SCAN", "starting_structure": "a calculated one from the Alexandria database"}, "values": {"sites": {"Mg": {"Vzz_1e21_V_per_m2": -0.6, "asymmetry": 0.0, "isotope": "25Mg", "quadrupole_coupling_size_MHz": 2.87, "highest_NQR_line_MHz": 0.861}, "Ti": {"Vzz_1e21_V_per_m2": -2.55, "asymmetry": 0.0, "isotope": "49Ti", "quadrupole_coupling_size_MHz": 15.2, "highest_NQR_line_MHz": 3.26}, "Zn": {"Vzz_1e21_V_per_m2": -5.43, "asymmetry": 0.8, "Vzz_axis": "at right angles to c (towards a neighbouring Zn)", "isotope": "67Zn", "quadrupole_coupling_size_MHz": 16.0, "highest_NQR_line_MHz": 4.38}}}, "ground_state": {"method": "r²SCAN", "program": "dft", "energy_above_hull_meV_per_atom": 57, "magnetic_order": "ferromagnetic"}, "notes_on_the_results": {"notes": ["At Mg and Ti, a coarser mesh of k-points may change the gradient by up to a quarter, or by 0.04 × 10²¹ V/m² where it is small."]}, "run_times": {"this_property": ["r²SCAN single point with electric field gradients, 2 runs (9 atoms, spin-polarised): 30 s (1,782 k-points) and 34 s (3,388 k-points) on 16 vCPUs (AMD EPYC)."]}}